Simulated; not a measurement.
{"formula": "C13H12N4O2", "space_group": "P2_1/m", "property": "relaxed structure and formation energy", "method": {"name": "r²SCAN+rVV10", "program": "dft", "known_error": "On molecular and organic crystals with hydrogen in our tests, none with a Hubbard U, it put 14 formation energies 0.1 eV per atom below their measured enthalpies, and made volumes 5% too small, on average. Its competing phases and elements may have used any of our builds. Put on one zero, their energies agreed within 0.13 meV per atom in nine of ten, but about one magnetic run in fifty ended in another state."}, "notes": ["A learned potential took the relaxation's first steps, and DFT finished it. No distortion of lower symmetry was looked for, except any that an order of spins or orbitals brings, so the crystal may be unstable against one.", "The hull is built from a list of measured and predicted phases of these elements, in the same method. Most of those were relaxed by a learned potential and then loosely by DFT, which in a few left the potential's cell as it was.", "The formation energy leaves out zero-point energy, which matters with so much hydrogen, and in our tests those of compounds rich in N–H bonds lay 0.06 to 0.19 eV per atom below their measured enthalpies.", "The cohesive energy is relative to free atoms, and not to free molecules.", "An organic compound can lie far above the hull and still keep, since its bonds change only over high barriers.", "The groups are judged by their atoms' distances, and leave out bonds to metals.", "A label such as C1 counts that element's sites, in the structure's order.", "The formation energy is relative to graphite, H₂ molecules, O₂ molecules and N₂ molecules.", "Our list of phases has no other structure of this formula, so none was compared."], "caution": "Some of these results are doubtful; see the notes after them.", "values": {"formation_energy_eV_per_atom": -0.075, "energy_above_hull_meV_per_atom": 278, "cohesive_energy_eV_per_atom": 5.02, "band_gap_eV": 1.69, "gap_is_direct": true, "least_direct_gap_eV": 1.69, "density_g_per_cm3": 1.47, "volume_Å3_per_atom": 9.37, "magnetic_order": "none", "covalent_groups_of_non_metals_per_formula_unit": {"C13H12N4O2": 1}, "dimensions_of_bonding": 0, "is_polar": false, "nearest_neighbours_Å": {"H–N": 1.02, "C–H": 1.08, "C–O": 1.23, "C–N": 1.29, "C–C": 1.38}, "neighbours": {"C1, C5, C9 and C11": "1 H at 1.08 to 1.09 Å, 1 N at 1.29 to 1.33 Å and 1 C at 1.39 to 1.44 Å (N–C–C 121 to 122°)", "C2": "1 N at 1.34 Å and 2 C at 1.39 and 1.49 Å", "C3": "1 O at 1.23 Å, 1 N at 1.36 Å and 1 C at 1.49 Å", "C4": "3 H at 1.09 Å and 1 O at 1.43 Å", "C6": "1 O at 1.35 Å and 2 C at 1.40 and 1.41 Å", "C7": "3 C (1 at 1.40, 1 at 1.41 and 1 at 1.44 Å)", "C8, C10, C12 and C13": "1 H at 1.08 Å and 2 C at 1.38 to 1.40 Å (C–C–C 120 to 121°)", "H1, H2, H4, H5, H6, H7, H8, H9, H10 and H11": "1 C at 1.08 to 1.09 Å", "H3": "1 N at 1.02 Å, with 1 N to the side at 2.21 Å (N–H···N 106°)", "O1": "1 C at 1.23 Å", "O2": "2 C at 1.35 and 1.43 Å (118° apart)", "N1": "1 H at 1.02 Å, 1 N at 1.35 Å and 1 C at 1.36 Å (N–N–C 121°)", "N2": "1 C at 1.29 Å and 1 N at 1.35 Å (C–N–N 115°)", "N3 and N4": "2 C at 1.33 to 1.34 Å (117° apart)"}, "lowest_mixture_of_other_formulas": [{"formula": "C", "share_of_atoms": 0.387}, {"formula": "NH4CH2O2N", "space_group": "Ibam", "share_of_atoms": 0.355, "formation_energy_eV_per_atom": -0.731, "structure_is_from": "the Materials Project"}, {"formula": "NH3", "space_group": "P2_13", "share_of_atoms": 0.258, "formation_energy_eV_per_atom": -0.365, "structure_is_from": "the Materials Project"}], "energy_above_that_mixture_meV_per_atom": 278}, "structure": {"cell": {"a": 7.718, "b": 6.19, "c": 12.203, "beta": 94.91}, "sites": [["C", "2e", 0.0182, 0.25, 0.4872], ["C", "2e", 0.0575, 0.25, 0.6006], ["C", "2e", 0.2434, 0.25, 0.6456], ["C", "2e", 0.4287, 0.25, 0.2587], ["C", "2e", 0.4274, 0.25, 0.9171], ["C", "2e", 0.5893, 0.25, 0.1012], ["C", "2e", 0.5899, 0.25, 0.9853], ["C", "2e", 0.7462, 0.25, 0.1674], ["C", "2e", 0.7305, 0.25, 0.5118], ["C", "2e", 0.7501, 0.25, 0.9394], ["C", "2e", 0.7692, 0.25, 0.6256], ["C", "2e", 0.9025, 0.25, 0.119], ["C", "2e", 0.905, 0.25, 0.005], ["H", "2e", 0.0276, 0.25, 0.9683], ["H", "2e", 0.1225, 0.25, 0.4329], ["H", "2e", 0.1545, 0.25, 0.7979], ["H", "2e", 0.2916, 0.25, 0.2735], ["H", "2e", 0.3076, 0.25, 0.9586], ["H", "2e", 0.5963, 0.25, 0.4779], ["H", "2e", 0.6645, 0.25, 0.6796], ["H", "2e", 0.7488, 0.25, 0.2562], ["H", "2e", 0.7507, 0.25, 0.8508], ["H", "2e", 1.0237, 0.25, 0.171], ["H", "4f", 0.4909, 0.1048, 0.2948], ["O", "2e", 0.3632, 0.25, 0.5856], ["O", "2e", 0.4321, 0.25, 0.1421], ["N", "2e", 0.2642, 0.25, 0.757], ["N", "2e", 0.4245, 0.25, 0.8113], ["N", "2e", 0.8548, 0.25, 0.4423], ["N", "2e", 0.9328, 0.25, 0.6703]], "relaxed_in": "r²SCAN+rVV10", "before_relaxation": {"source": "a measured one from the Crystallography Open Database", "space_group": "P2_1/m", "cell": {"a": 7.761, "b": 6.426, "c": 12.248, "beta": 93.89}, "sites": [["C", "2e", 0.0324, 0.25, 0.4858], ["C", "2e", 0.0676, 0.25, 0.5985], ["C", "2e", 0.2517, 0.25, 0.6449], ["C", "2e", 0.4114, 0.25, 0.2553], ["C", "2e", 0.4271, 0.25, 0.9152], ["C", "2e", 0.5819, 0.25, 0.0996], ["C", "2e", 0.5876, 0.25, 0.9846], ["C", "2e", 0.7344, 0.25, 0.1667], ["C", "2e", 0.7451, 0.25, 0.5092], ["C", "2e", 0.7482, 0.25, 0.9411], ["C", "2e", 0.7792, 0.25, 0.6222], ["C", "2e", 0.891, 0.25, 0.12], ["C", "2e", 0.8992, 0.25, 0.0071], ["H", "2e", 0.0078, 0.25, 0.9757], ["H", "2e", 0.1262, 0.25, 0.4398], ["H", "2e", 0.173, 0.25, 0.7901], ["H", "2e", 0.2892, 0.25, 0.2708], ["H", "2e", 0.3197, 0.25, 0.9481], ["H", "2e", 0.6283, 0.25, 0.4805], ["H", "2e", 0.6852, 0.25, 0.668], ["H", "2e", 0.7304, 0.25, 0.244], ["H", "2e", 0.7542, 0.25, 0.8639], ["H", "2e", 0.9949, 0.25, 0.1657], ["H", "4f", 0.4672, 0.1246, 0.2865], ["O", "2e", 0.3724, 0.25, 0.5856], ["O", "2e", 0.4214, 0.25, 0.1384], ["N", "2e", 0.2679, 0.25, 0.7553], ["N", "2e", 0.4288, 0.25, 0.8108], ["N", "2e", 0.8707, 0.25, 0.4395], ["N", "2e", 0.9409, 0.25, 0.6682]]}}, "measured": ["Measured at 120 K: a = 7.761 Å, b = 6.426 Å, c = 12.248 Å and β = 93.89° (Acta Crystallographica E, 2011; COD 2230676). The relaxed volume is 4.7% smaller. In the measured cell, the relaxed fractional coordinates put every atom but H within 0.14 Å of its measured place, and every H within 0.25 Å. A measured place of H is often rough, above all where it was found with X-rays, which hardly see H and put it too near the atom that it is bonded to."], "notes_on_the_results": {"notes": ["The strongest bonds, judged by their lengths, form separate C₁₃H₁₂O₂N₄ groups, and the shortest contact between those is H–H at 2.14 Å. Between atoms other than H it is C–O at 3.05 Å.", "No moments survive from a start with parallel spins.", "The band gap is direct, at the zone-boundary point k = (0.5, 0, −0.5). Here k is in the reciprocal axes of the conventional cell.", "In our tests on crystals of molecules, so narrow a gap in r²SCAN+rVV10 was typically 25 to 40% narrower than HSE06's, which may itself be too narrow."]}, "run_times": {"relaxation_and_ground_state": ["The learned potential PET-MAD, first guess at the structure, which DFT may not use (62 atoms): 60 s on 4 vCPUs (AMD EPYC).", "r²SCAN+rVV10 single point (62 atoms, 18 k-points, spin-polarised): 9 s on 16 vCPUs (AMD EPYC).", "r²SCAN+rVV10 relaxation, 3 runs (62 atoms): from 12 s (18 k-points, 2 steps) to 36 s (18 k-points, 14 steps) on 16 vCPUs, summing to 60 s.", "r²SCAN+rVV10 single point with band energies, 2 runs (62 atoms, 18 k-points): 12 s (bands at 52 k-points) and 16 s (bands at 25 k-points) on 16 vCPUs.", "Together these used 30 vCPU-minutes."]}}